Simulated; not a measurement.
{"formula": "Nb15MoO40F", "space_group": "C2", "property": "surface energy and band edges", "of": {"face": "(1 0 1)", "termination": "half a plane of O, with Nb at 0.25 Å, O at 0.44 Å, O (out of NbO2) at 0.77 Å, Nb at 0.86 Å, O at 1.09 Å, NbO (out of NbO2) at 1.49 Å, O at 1.87 Å, O (out of NbO2) at 2.04 Å, Nb at 2.18 Å, 2 O at 2.29 Å, NbO (out of NbO2) at 2.78 Å, 2 O at 2.98 Å, NbO at 3.41 Å, half a plane of O at 3.53 Å and O at 3.68 Å beneath it as cut"}, "method": {"name": "r²SCAN on a slab", "program": "dft"}, "notes": ["The cut isn't flat, but goes round some atoms.", "The cut breaks 11.6 Nb–O (2.03 to 2.29 Å) bonds per nm², for the two new faces together.", "The slab is bare and stoichiometric. A learned potential (PET-OMat) chose its cut and starting positions, from which r²SCAN relaxed it.", "The remaining notes are on the crystal's structure and ground state.", "The gap in r²SCAN is typically 20 to 30% too narrow, by our tests."], "caution": "Some of these results are doubtful; see the notes after them.", "structure": {"cell": {"a": 22.294, "b": 3.861, "c": 20.269, "beta": 114.35}, "sites": [["Nb", "2a", 0, 0, 0], ["Nb", "4c", 0.0051, 0.004, 0.2713], ["Nb", "4c", 0.0984, 0.5077, 0.6873], ["Nb", "4c", 0.13, 1.0041, 0.9217], ["Nb", "4c", 0.1355, 0.9523, 0.1935], ["Nb", "4c", 0.1403, 0.9916, 0.4652], ["Nb", "4c", 0.2288, 0.4969, 0.6109], ["Nb", "4c", 0.2349, 0.5021, 0.8834], ["Mo", "2b", 0, 0.2497, 0.5], ["O", "4c", 0.0117, 0.5027, 0.7174], ["O", "4c", 0.0187, 0.501, 0.5783], ["O", "4c", 0.0663, 1.0018, 0.8246], ["O", "4c", 0.0661, 0.9899, 0.0968], ["O", "4c", 0.0697, -0.0025, 0.2388], ["O", "4c", 0.0683, 1.005, 0.9628], ["O", "4c", 0.0708, 1.0021, 0.5128], ["O", "4c", 0.0711, 0.9989, 0.3762], ["O", "4c", 0.0733, 1.0035, 0.6859], ["O", "4c", 0.1376, 0.4866, 0.199], ["O", "4c", 0.1492, 0.5025, 0.9173], ["O", "4c", 0.1513, 0.4982, 0.4935], ["O", "4c", 0.1549, 0.502, 0.6414], ["O", "4c", 0.1578, 0.5026, 0.7801], ["O", "4c", 0.2043, 1.0021, 0.0218], ["O", "4c", 0.2063, -0.0043, 0.1589], ["O", "4c", 0.2079, 0.993, 0.2985], ["O", "4c", 0.2083, 1.001, 0.4354], ["O", "4c", 0.2112, 0.9984, 0.584], ["O", "4c", 0.2108, 1.0022, 0.8857], ["F", "2a", 0, 0.4992, 0]], "relaxed_in": "r²SCAN", "starting_structure": "a calculated one from the Materials Project", "slab": {"atoms": 114, "thickness_A": 11.5, "surface_cell": {"a": 3.86, "b": 35.78, "gamma": 90.0}}}, "values": {"surface_energy_J_per_m2": null, "ionisation_energy_eV": null, "electron_affinity_eV": null}, "ground_state": {"method": "r²SCAN", "program": "dft", "energy_above_hull_meV_per_atom": 16, "magnetic_order": "none"}, "notes_on_the_results": {"notes": ["More than 3.5 Å below the face, neighbouring atoms move 0.5 Å against each other as the slab relaxes, so it may no longer be a piece of this crystal. So its figures are unreliable, and none is given as a value."], "on_the_method": {"known_error": "None applies, since it gives no value."}}, "run_times": {"this_property": ["The learned potential PET-OMat, first guess at the structure, which DFT may not use (57 atoms): 21 s on 4 vCPUs (AMD EPYC).", "The learned potential PET-OMat, screening and relaxations of candidate slabs, 7 runs: from 8 s (at most 128 atoms) to 13 min (at most 200 atoms, 6 faces) on 16 vCPUs, summing to 47 min.", "r²SCAN single point, 21 runs: from 33 s (57 atoms, 30 k-points) to 18 min (171 atoms, 28 k-points, cell with vacuum) on 16 vCPUs, summing to 2.2 h.", "r²SCAN single point, 3 runs (228 atoms, 28 k-points, cell with vacuum): 15 to 23 min each on 32 vCPUs (Intel Xeon), summing to 59 min.", "r²SCAN relaxation in a fixed cell, 7 runs (cell with vacuum): from 2.1 min (114 atoms, 5 k-points, 9 steps) to 32 min (228 atoms, 10 k-points, 12 steps) on 16 vCPUs (Intel Xeon), summing to 93 min.", "r²SCAN single point with band energies, 2 runs: 16 s (57 atoms, 12 k-points, bands at 1 k-point) and 8.5 min (171 atoms, 6 k-points, bands at 15 k-points, cell with vacuum) on 16 vCPUs (Intel Xeon).", "HSE06 single point with band energies (57 atoms, 12 k-points, bands at 3 k-points): 2.1 min on 32 vCPUs (Intel Xeon).", "HSE06 single point (114 atoms, 4 k-points, cell with vacuum): 12 min on 16 vCPUs (Intel Xeon).", "Together these used 111 vCPU-hours.", "These runs were for 7 cuts of its faces together."]}}